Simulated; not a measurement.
{"fragment": "AlH(CH3)2I", "formula": "AlC2H7I", "face": "Al₃Ta(110)", "about": "Part of a network of reactions for the thermal atomic layer deposition of Al3Ta on itself. The slab was cut from the crystal at rev-vdW-DF2's lattice (a = 3.846, c = 8.550 Å), and is 8.1 Å thick, with its lowest 57% of atoms held and Al outermost. In rev-vdW-DF2 it had the lowest surface energy of 23 endings of 9 low-index faces that aren't polar, each in its smallest cell, at chemical potentials midway between those of the film's equilibria with its two neighbouring solids. In rev-vdW-DF2's tests of this slab with Cl, CO and an adatom, a finer k-mesh than the energies' moved an energy of adsorption by up to 0.01 eV (0.7%), a wider cell (where the site was the same) by 0.01 eV (0.6%), and more held layers by 0.04 eV (2.3%), where the percentages are of those energies' mean size.", "method": "Plane-wave PAW DFT. rev-vdW-DF2 made the structures and vibrations, from starts that learned potentials proposed, and r²SCAN+rVV10, optB88-vdW and RPBE are single points on those structures. optB88-vdW is close kin to rev-vdW-DF2, so their agreement shows little, and RPBE has no dispersion, so it binds large fragments too weakly. A star marks what is adsorbed. Each fragment is alone in its cell on a clean face, where a film that grows is crowded and rough. Energies are electronic, with no zero-point energy unless they say so. The slab is Al66Ta18, with its lowest 48 atoms held, in a cell of 1.40 nm² by 27.5 Å, with a dipole correction. Its k-mesh is 2×2 shifted for structures and 3×3 for energies, which are extrapolated from a Gaussian smearing of 0.2 eV. Each energy had a search for lower electronic states. rev-vdW-DF2's also tested for a magnet, and the other methods have spin only where it found one. Free molecules and solids were relaxed in rev-vdW-DF2 too, in cells and meshes of their own, and each method has one cutoff for them and the slab. Atoms count as bonded within 1.22 times the sum of their covalent radii plus 0.1 Å, and hollows of different stacking aren't told apart. Wavenumbers are with the slab held still, so by the reduced mass the stretch of a bond to one of its atoms is too low, by up to about half where that atom is much the lighter.", "search": "The learned potential PET-MAD relaxed 112 starts, which were made by docking it at random sites. It then tried 64 changes to the lowest. Another learned potential relaxed 144 more starts. DFT relaxed 5 of the proposed structures.", "known_errors": ["Against 9 binding energies of H, O and small molecules on Ru, Rh and Ir, derived from measurements, the mean absolute error was 0.33 eV (29% of the mean size) in rev-vdW-DF2, 0.49 (43%) in r²SCAN+rVV10, 0.33 (29%) in optB88-vdW and 0.29 (25%) in RPBE. In rev-vdW-DF2, all of them were too strong. RPBE's error is mostly that of NH₃ and two alkanes, which it binds too weakly or not at all. In rev-vdW-DF2, 7 differences between them of over 0.2 eV (0.61 on average) were 25% off, and 100% had the right sign. So rev-vdW-DF2 missed our pass mark (0.2 eV and 25%, with differences under 50% off and 85% right in sign). Trends between faces are barely tested. No measured case had a halogen, a precursor or a large ligand, or was on Mo or a compound.", "In all 26 whole reactions that were checked against tabulated enthalpies (of metal halides, carbonyls and RuO₄), all four methods put the way from the gaseous precursor to the film too far uphill, by a mean 1.6 to 1.9 eV a molecule (47% to 57% of the mean size). Their spread doesn't show this error, and how it's shared among the steps is unknown.", "A random 75 early fragments were searched again, about three times as hard and from another seed. In rev-vdW-DF2 that found a state over 0.1 eV lower (3% of a mean formation energy) in 6 of them, by at most 0.8 eV. The larger ones among them had had about 50 to 65 starts on PET-MAD, where later ones have 112."], "first_starts_that_became_something_else_on_PET-MAD": {"AlH(CH3)2* + I*": 32, "Al(CH3)2I* + H*": 5, "AlH(CH3)I* + CH3*": 4, "Al(CH3)I* + CH3* + H*": 3}, "formation_energy_eV": {"reaction": "Al(solid) + 2 CH4(g) + HI(g) → AlH(CH3)2I* + H2(g)", "rev-vdW-DF2": -1.31, "r²SCAN+rVV10": -1.3, "optB88-vdW": -1.64, "RPBE": -0.45, "range": "1.19 eV, 101% of their mean size (0.34 eV without RPBE)", "signs": "agree"}, "in_rev-vdW-DF2": {"bonded": "H to 1 Al; I to 1 Al", "bonds_to_the_slab_Å": {"H10–Al(s)": [1.73], "I11–Al(s)": [2.84]}, "own_bonds_Å": {"Al1–C2": 1.96, "Al1–C6": 1.96, "Al1–H10": 1.71, "Al1–I11": 2.7}, "bader_charge_e": -0.82, "bader_charges_e": {"Al1": 2.22, "C2": -0.71, "C6": -0.71, "I11": -0.74}, "work_function_eV": {"clean": 4.01, "with_it": 4.3}, "largest_move_of_a_slab_atom_Å": 0.13, "wavenumbers_cm-1": "22 31 38 72 81 87 115 119 127 139 190 224 532 552 588 605 673 687 708 792 1164 1180 1388 1394 1401 1406 1732 2908 2928 2978 2996 3001 3013", "poses_and_their_eV_above_it_on_the_structures_mesh": [["H to 1 Al; I to 1 Al", 0.0], ["Al to 2 Al and 1 Ta; C to 1 Al; H to 1 Al and 1 Ta; I to 1 Al", 0.19], ["Al to 2 Al and 1 Ta; C to 1 Al; H to 1 Al and 1 Ta; I to 1 Al", 0.26]], "structure_Å": "Al1 0.00 0.00 3.33; C2 -0.82 -1.09 4.73; H3 -0.36 -0.89 5.72; H4 -1.90 -0.87 4.82; H5 -0.72 -2.17 4.53; C6 0.03 1.96 3.25; H7 -0.99 2.37 3.11; H8 0.65 2.32 2.41; H9 0.44 2.40 4.17; H10 -0.59 -0.63 1.85; I11 2.54 -0.84 2.92; Al(s) -0.50 -0.51 0.13; Al(s) 2.25 -0.52 0.11"}, "run_times": ["a search for a fragment's poses with the learned potential PET-MAD (95 atoms): 520 s on 16 vCPUs (Intel Xeon).", "relaxations with a learned potential, and not DFT (95 atoms): 23 s on one shared H100.", "rev-vdW-DF2 relaxation of a slab, 6 runs (84 to 95 atoms): 35 to 498 s each on 16 vCPUs (AMD EPYC, Intel Xeon).", "rev-vdW-DF2 single point on a slab, with a search for lower electronic states, 3 runs (84 to 95 atoms): 17 to 704 s each on 16 vCPUs (AMD EPYC, Intel Xeon).", "r²SCAN+rVV10 single point on a slab, with a search for lower electronic states, 2 runs (84 to 95 atoms): 101 to 146 s each on 16 vCPUs (AMD EPYC).", "optB88-vdW single point on a slab, with a search for lower electronic states, 2 runs (84 to 95 atoms): 38 to 153 s each on 16 vCPUs (AMD EPYC, Intel Xeon).", "RPBE single point on a slab, with a search for lower electronic states, 2 runs (84 to 95 atoms): 43 to 118 s each on 16 vCPUs (AMD EPYC, Intel Xeon).", "rev-vdW-DF2 force constants of an adsorbate by finite differences in the DFT code, 2 runs (95 atoms): 556 to 671 s each on 16 vCPUs (AMD EPYC, Intel Xeon)."]}